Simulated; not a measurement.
{"formula": "Cs2NaFeCl6", "space_group": "Fm-3m", "property": "the band gap in LAK, TASK, mTASK or HLE17, semilocal stand-ins for a hybrid", "method": {"name": "a meta-GGA made for gaps, starting from the crystal as relaxed in r²SCAN+U+rVV10 (U = 2.5 eV on Fe)", "program": "VASP 6.6.1", "settings": {"functional": "LAK"}, "run_in": "LAK", "in_general": "Each meta-GGA is self-consistent on the ground state's structure and magnetic order, without spin–orbit coupling. In our tests against measured gaps, mean errors for s–p semiconductors and wide-gap insulators were: TASK +0.1 and −0.5 eV, mTASK +0.4 and +0.5, LAK −0.2 and −2.4, HLE17 −0.3 and −1.7, and r²SCAN −0.6 and −2.5. All were low for oxides with empty d shells, and TASK averaged −0.7 in oxides and fluorides. VASP gives the levels, and our own scripts find the band edges. Any check in GPAW calls Libxc through a wrapper of our own for LAK and HLE17, and makes some of its PAW files afresh."}, "values": {"band_gap_in_LAK_in_eV": 2.0, "excess_of_the_least_direct_gap_over_the_band_gap_in_LAK_in_eV": 0}, "structure": {"cell": {"a": 10.265}, "sites": [["Cs", "8c", 0.25, 0.25, 0.25], ["Na", "4a", 0, 0, 0], ["Fe", "4b", 0.5, 0.5, 0.5], ["Cl", "24e", 0.2664, 0, 0]], "relaxed_in": "r²SCAN+U+rVV10 (U = 2.5 eV on Fe)", "starting_structure": "a measured one from the Crystallography Open Database"}, "notes_on_the_results": {"notes": ["Band gap in LAK, by VASP, on the structure and in the magnetic order that r²SCAN+U+rVV10 gave: 2.00 eV, direct. That is in the zone of the magnetic cell, which is twice as large as the crystal's primitive cell and folds its bands.", "Band gap in r²SCAN+U+rVV10 itself, by our DFT code in the ground state: 2.33 eV, direct.", "Moments within atomic spheres in LAK: Fe 4.07 μB (r²SCAN+U+rVV10 has 4.09)."]}, "run_times": {"this_calculation": ["VASP, LAK ground state and band-edge search, including its r²SCAN start (20 atoms, 36 k-points, spin-polarised): 30 min on 16 vCPUs (AMD EPYC)."]}}